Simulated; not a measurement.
{"formula": "Ti5C4N", "space_group": "R-3m", "property": "surface energy and work function", "of": {"face": "(1 0 -1 1)", "termination": "half a plane of N, with Ti at 0.26 Å beneath it as cut"}, "method": {"name": "r²SCAN on a slab", "program": "dft", "known_error": "In our r²SCAN tests, work functions were 0.2 eV too low on average and up to 0.7 (37 faces of 16 crystals), and five elements' mean surface energies within 21% of measurement; compounds' are untested."}, "notes": ["The surface stress is rough: in our test on one face of a metal, it went from 0.8 to 1.9 N/m with the mesh and the thickness.", "The cut leaves half of one plane on each side, and a face that ends in a whole plane can have very different values.", "The cut breaks 44.8 Ti–Ti (3.03 to 3.08 Å), 26.3 Ti–C (2.12 to 2.19 Å) and 7.9 Ti–N (2.17 Å) bonds per nm², for the two new faces together.", "The slab is bare and stoichiometric. A learned potential (PET-OMat) chose its cut and starting positions, from which r²SCAN relaxed it. A reconstruction may have been missed, and no other thickness was tried."], "caution": "The crystal's structure or ground state is in some doubt; see the notes after the results.", "structure": {"cell": {"a": 3.049, "c": 37.266}, "sites": [["Ti", "3a", 0, 0, 0], ["Ti", "6c", 0, 0, 0.2006], ["Ti", "6c", 0, 0, 0.3996], ["C", "6c", 0, 0, 0.1011], ["C", "6c", 0, 0, 0.2997], ["N", "3b", 0, 0, 0.5]], "relaxed_in": "r²SCAN", "starting_structure": "a calculated one, made by putting other elements into a structure from the Materials Project or the Crystallography Open Database and relaxing it with the learned potential PET-OMat", "slab": {"atoms": 80, "thickness_A": 10.5, "surface_cell": {"a": 6.1, "b": 12.55, "gamma": 97.0}}}, "values": {"surface_energy_J_per_m2": 3.84, "work_function_eV": 3.91, "tensile_surface_stress_averaged_over_directions_N_per_m": -1.2, "outer_atoms_move_out_from_slab_middle_A": {"N": -0.23}}, "ground_state": {"method": "r²SCAN", "program": "dft", "energy_above_hull_meV_per_atom": 8, "magnetic_order": "none"}, "notes_on_the_results": {"notes": ["Another cut of this face gives 4.03 J/m², as the mean of its two sides.", "Another cut of this face gives 3.76 J/m², as the mean of its two sides.", "Another cut of this face gives 3.8 J/m², as the mean of its two sides.", "The remaining notes are on the crystal's structure and ground state.", "The crystal lies 8 meV per atom above another structure of this formula, one from Alexandria in space group Immm."]}, "run_times": {"this_property": ["The learned potential PET-OMat, first guess at the structure, which DFT may not use (10 atoms): 11 s on 4 vCPUs (Intel Xeon).", "The learned potential PET-OMat, screening and relaxations of candidate slabs, 3 runs (at most 112 atoms): from 29 s (1 face) to 2.0 min (14 faces) on 16 vCPUs, summing to 3.7 min.", "r²SCAN relaxation in a fixed cell, 6 runs (cell with vacuum): from 14 s (20 atoms, 84 k-points, 5 steps) to 3.3 min (80 atoms, 18 k-points, 6 steps) on 16 vCPUs, summing to 8.9 min.", "r²SCAN single point, 2 runs: 84 s (50 atoms, 72 k-points, cell with vacuum) and 97 s (10 atoms, 2,232 k-points) on 4 vCPUs.", "r²SCAN single point, 8 runs: from 10 s (20 atoms, 198 k-points, cell with vacuum) to 3.0 min (80 atoms, 45 k-points, cell with vacuum) on 16 vCPUs (AMD EPYC), summing to 11 min.", "Together these used 6.6 vCPU-hours.", "These runs were for 6 cuts of its faces together."]}}